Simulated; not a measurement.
{"formula": "LiBaZr2F11", "space_group": "I4/m", "property": "Seebeck coefficient against doping and temperature", "of": {"carriers": "electrons"}, "method": {"name": "Boltzmann equation at a constant relaxation time, on r²SCAN's bands with spin–orbit coupling", "program": "The DFT code and BoltzTraP2 26.3.1", "known_error": "In our only tests with gaps over 1 eV in r²SCAN, on three oxides and TiCoSb, whose gaps reach 2.2 eV, it fell short of all 14 measured coefficients, typically by a third."}, "notes": ["BoltzTraP2 interpolated the bands from 21 k-points that symmetry leaves distinct, and misses further points near the edges by about 1 meV.", "Each mass is that of one parabolic band with as many electrons and the same conductivity or Seebeck coefficient.", "The values without an axis are for grains of all orientations side by side.", "While one sign of carrier conducts, the coefficient depends on how the relaxation time changes with energy, and not on its length. The second set of values has scattering in proportion to the density of states, which in doped crystals missed measurements by more, nearly always falling short, and sometimes had the wrong sign.", "Doping only moves the Fermi level in the static crystal's bands, which is crude at 10²¹ per cm³. Phonon drag and polarons are left out, and whether the crystal can be so doped or so heated isn't calculated.", "The remaining notes are on the crystal's structure and ground state.", "The gap of a halide in r²SCAN is typically 25 to 35% too narrow, by our tests."], "caution": "Some of these results are doubtful; see the notes after them.", "structure": {"cell": {"a": 8.182, "c": 11.259}, "sites": [["Li", "4d", 0, 0.5, 0.25], ["Ba", "4e", 0, 0, 0.1943], ["Zr", "8h", 0.2145, 0.3618, 0], ["F", "4c", 0, 0.5, 0], ["F", "8h", 0.118, 0.8116, 0], ["F", "16i", 0.0726, 0.2062, 0.3951], ["F", "16i", 0.1104, 0.3246, 0.1642]], "relaxed_in": "r²SCAN", "starting_structure": "a measured one from the Crystallography Open Database"}, "values": {"net_doping_per_cm3": [1e+18, 1e+19, 1e+20, 1e+21], "seebeck_coefficient_microvolt_per_K": {"300 K": [-800, -602, -402, -196], "600 K": [-838, -639, -441, -241], "900 K": [-891, -692, -494, -298]}, "seebeck_coefficient_with_scattering_by_density_of_states_microvolt_per_K": {"300 K": [-816, -619, -420, -214], "600 K": [-953, -754, -557, -365], "900 K": [-988, -789, -591, -392]}, "seebeck_coefficient_by_axis_microvolt_per_K": {"a": {"300 K": [-800, -601, -402, -196], "600 K": [-839, -640, -442, -243], "900 K": [-893, -695, -497, -301]}, "c": {"300 K": [-806, -608, -409, -206], "600 K": [-806, -607, -408, -202], "900 K": [-805, -607, -408, -202]}}, "conductivity_over_relaxation_time_1e18_per_ohm_m_s": {"300 K": [0.00052, 0.0052, 0.052, 0.49], "600 K": [0.00034, 0.0034, 0.034, 0.32], "900 K": [0.00031, 0.0031, 0.031, 0.31]}, "conductivity_over_relaxation_time_by_axis_1e18_per_ohm_m_s": {"a": {"300 K": [0.00075, 0.0075, 0.075, 0.71], "600 K": [0.00049, 0.0049, 0.049, 0.46], "900 K": [0.00046, 0.0046, 0.046, 0.45]}, "c": {"300 K": [6.4e-05, 0.00064, 0.0064, 0.06], "600 K": [4e-05, 0.0004, 0.004, 0.037], "900 K": [2.8e-05, 0.00028, 0.0028, 0.026]}}, "fermi_level_above_the_conduction_band_bottom_eV": {"300 K": [-0.21, -0.15, -0.09, -0.03], "600 K": [-0.45, -0.33, -0.21, -0.08], "900 K": [-0.69, -0.51, -0.33, -0.14]}, "conductivity_mass_in_electron_masses": {"300 K": [54, 54, 54, 57], "600 K": [83, 83, 83, 88], "900 K": [90, 90, 90, 92]}, "seebeck_mass_in_electron_masses": {"300 K": [11, 11, 11, 9.3], "600 K": [7.2, 7.2, 7.1, 6.8], "900 K": [7.2, 7.2, 7.2, 7.2]}, "highest_power_factor_over_relaxation_time_1e10_W_per_m_K2_s": {"300 K": 1.9, "600 K": 1.9, "900 K": 2.7}, "doping_at_that_power_factor_per_cm3": {"300 K": 1e+21, "600 K": 1e+21, "900 K": 1e+21}, "seebeck_coefficient_at_that_power_factor_microvolt_per_K": {"300 K": -200, "600 K": -241, "900 K": -298}, "gap_of_these_bands_eV": 6.72}, "ground_state": {"method": "r²SCAN", "program": "dft", "energy_above_hull_meV_per_atom": 0, "magnetic_order": "none"}, "notes_on_the_results": {"notes": ["The electrons are so heavy that they may hop rather than move in bands, which the calculation assumes.", "The bands have a gap of 6.72 eV, against a gap of 6.72 eV without spin–orbit coupling.", "Within 0.3 eV of their bottom, the conduction bands have minima at Γ (one valley), at Γ (one valley, 0.02 eV higher) and at the zone-boundary point k = (0.5, 0.5, 0) (one valley, 0.17 eV higher). Here k is in the reciprocal axes of the conventional cell. Valleys with a barrier of under 15 meV between them count as one.", "The highest power factor is sought among the dopings of 10¹⁷ to 10²¹ per cm³ that give the coefficient the carriers' own sign, and leave the Fermi level within 0.5 eV of the gap. At 600 and 900 K it is still rising at one of those limits."]}, "run_times": {"this_property": ["r²SCAN+SOC single point with band energies, 2 runs (30 atoms, 3×3×3 k-mesh): 31 s (bands at 21 k-points) and 59 s (bands at 28 k-points) on 16 vCPUs (Intel Xeon).", "BoltzTraP2, band interpolation and Boltzmann transport (30 atoms, 36 bands, 21 irreducible k-points): 7 s on 4 vCPUs (AMD EPYC).", "BoltzTraP2, band interpolation and search for valleys (30 atoms, 36 bands, 21 irreducible k-points): 3 s on 4 vCPUs (AMD EPYC).", "Together these used 25 vCPU-minutes."]}}